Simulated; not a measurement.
{"formula": "AlPoBr", "space_group": "P2_1/c", "property": "orbital make-up of the electronic states", "method": {"name": "r²SCAN+rVV10, with Löwdin's projections of the states", "program": "our DFT code", "known_error": "In our tests on 61 crystals, our DFT code and VASP agreed within 0.05 eV on a centre and 1 point on a share nine times in ten, but another choice of orbitals often changes a share by 10 to 60% of itself, and typically moves a centre by 0.1 eV, or by 0.3 for an early metal's d and 0.7 for a metal's p."}, "notes": ["Our DFT code projects the states on free atoms' orbitals, made orthogonal by Löwdin's method, and our own script averages over energy, so counts and shares are approximate.", "A shell's centre is the mean energy of the middle 80% of its filled states, over all its element's atoms, and its marks are the means around their 10% and 90% points. Its count includes its share of the bonds, so a formally empty shell has one too.", "Energies are from the valence-band top, and states are counted down to −17 eV. A shell may have gaps between its marks, so its centre is a mean and needn't be a level. Weight in a distant band can pull a mark far out, and the centre too.", "The shares of the highest filled and the lowest empty state are means over any states that are degenerate with them. Those within 0.3 eV can differ, since a flatter band nearby can outweigh that state.", "These states are calculated without spin–orbit coupling, which would split Br 4p and Po 6p.", "The remaining notes are on the crystal's structure and ground state.", "Rough estimates, from structures that learned potentials relaxed, put some other structures of this formula higher, and DFT didn't calculate them.", "Nearly all the compounds of Po from which the hull is built are copies of like elements' compounds, so a missing competing phase is likelier than usual.", "Without spin–orbit coupling, the gap in r²SCAN+rVV10 of a compound of Pb, Bi or Po can be far wider than the real one, as it is in PbTe and Bi₂Te₃.", "With spin–orbit coupling a gap in r²SCAN+rVV10 is usually too narrow, so it needn't be nearer the real one than the gap without."], "caution": "Some of these results are doubtful; see the notes after them.", "values": {"filled_shells": {"Al 3p": {"electrons_per_atom": 1.7, "centre_eV": null, "lower_mark_eV": null, "upper_mark_eV": -0.8}, "Po 6p": {"electrons_per_atom": 4.2, "centre_eV": -1.73, "lower_mark_eV": -4.4, "upper_mark_eV": -0.4}, "Br 4p": {"electrons_per_atom": 5.4, "centre_eV": -2.47, "lower_mark_eV": -4.5, "upper_mark_eV": -1.0}}, "shares_within_0.3_eV_of_the_valence_band_top_percent": {"Po 6p": 74, "Br 4p": 16, "Al 3p": 7, "the rest": 3}, "shares_within_0.3_eV_of_the_conduction_band_bottom_percent": {"Po 6p": 26, "Al 3p": 20, "Br 4p": 6, "the rest": 47}, "shares_of_the_highest_filled_state_percent": {"Po 6p": 77, "Br 4p": 15, "Al 3p": 6, "the rest": 2}, "shares_of_the_lowest_empty_state_percent": {"Po 6p": 36, "Al 3p": 7, "Br 4p": 4, "the rest": 52}}, "structure": {"cell": {"a": 7.622, "b": 7.354, "c": 8.114, "beta": 117.25}, "sites": [["Al", "4e", 0.0502, 0.1973, 0.4092], ["Po", "4e", 0.1928, 0.6492, 0.9258], ["Br", "4e", 0.328, 0.1337, 0.0868]], "relaxed_in": "r²SCAN+rVV10", "starting_structure": "a guess, made by putting other elements into another crystal's structure, with its cell estimated from like compounds, by learned potentials and a fit to DFT's volumes"}, "ground_state": {"method": "r²SCAN+rVV10", "program": "our DFT code", "energy_above_hull_meV_per_atom": 0, "magnetic_order": "none"}, "notes_on_the_results": {"notes": ["Part of Al 3p lies far down, among the s bands, which pull its lower mark down to −13.5 eV, and can pull its centre too, which comes out at −4.46 eV, so neither is given as a value.", "The rest of the states lies in shells that aren't named, such as most elements' outer s, or in no orbital, as between the atoms. At the conduction-band bottom it is so large that the named shells are a poor description."]}, "run_times": {"this_property": ["Our DFT code, r²SCAN+rVV10 single point with density of states (12 atoms, 4×4×4 k-mesh, 8×8×8 k-mesh for the density of states): 55 s on 16 vCPUs (Intel Xeon)."]}}